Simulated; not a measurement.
{"formula": "C10H24Mn2O14", "space_group": "P-1", "property": "magnetocrystalline anisotropy and orbital moments", "method": {"name": "r²SCAN with spin–orbit coupling, in the projected form, by second variation", "program": "dft", "known_error": "On insulators with first-row d³ or high-spin d⁵ ions in our tests, it missed the measured anisotropy by up to 0.35 meV per magnetic atom. On eight of those in the DFT code, second variation missed by up to 0.13 meV, which was half of that crystal's measured value, and gave the wrong sign for one with a tiny anisotropy. r²SCAN has no unique form for spins that can tilt. On 60 random magnets with small cells, in the DFT code but with older PAW data and coarser k-meshes, the spin–orbit part in its multicollinear form, which we trust less, differed from the projected form's by a median of 21%, and had the other sign for 6. In the projected form, second variation came within 10% of self-consistent runs for 56 of the 58 of those that had both."}, "notes": ["These values belong to the calculated collinear order, which may well not be the real one, and another order would have others.", "The anisotropy is for 0 K, and includes the dipolar energy.", "The remaining notes are on the crystal's structure and ground state.", "Without a U, the gap in r²SCAN+rVV10 of a compound with moments on an open d shell can be several times too narrow.", "r²SCAN+rVV10 can choose the wrong magnetic order, or give one to a crystal that really has none."], "structure": {"cell": {"a": 7.569, "b": 7.818, "c": 7.77, "alpha": 85.07, "beta": 81.72, "gamma": 70.67}, "sites": [["Mn", "2i", 0.2207, 0.1571, 0.1176], ["H", "2i", 0.0157, 0.3519, 0.8566], ["H", "2i", 0.0624, 0.8149, 0.089], ["H", "2i", 0.1898, 0.0932, 0.7359], ["H", "2i", 0.1937, 0.9201, 0.6477], ["H", "2i", 0.2048, 0.4515, 0.4888], ["H", "2i", 0.3001, 0.3737, 0.6835], ["H", "2i", 0.3165, 0.0908, 0.4469], ["H", "2i", 0.3031, 0.5795, 0.9399], ["H", "2i", 0.3434, 0.5208, 0.1542], ["H", "2i", 0.3663, 0.6836, 0.4412], ["H", "2i", 0.4435, 0.6331, 0.6465], ["H", "2i", 0.5081, 0.0779, 0.3279], ["C", "2i", 0.0787, 0.6237, 0.698], ["C", "2i", 0.2511, 0.4956, 0.5998], ["C", "2i", 0.405, 0.5677, 0.0303], ["C", "2i", 0.4101, 0.756, 0.0552], ["C", "2i", 0.411, 0.5725, 0.5382], ["O", "2i", 0.0405, 0.44, 0.2106], ["O", "2i", 0.0491, 0.7928, 0.6915], ["O", "2i", 0.0525, 0.2221, 0.9003], ["O", "2i", 0.2509, 0.88, 0.0826], ["O", "2i", 0.2629, 0.0074, 0.6456], ["O", "2i", 0.3694, 0.1289, 0.3319], ["O", "2i", 0.4356, 0.2166, 0.9473]], "relaxed_in": "r²SCAN+rVV10", "starting_structure": "a measured one from the Crystallography Open Database"}, "values": {"anisotropy_constant_MJ_per_m3": 0.026, "anisotropy_energy_meV_per_magnetic_atom": 0.035, "easy_axis": "[0.44 −0.18 1]", "hard_axis": "[1 −0.99 −0.43]", "direction_is_clear_of_the_known_error": false}, "ground_state": {"method": "r²SCAN+rVV10", "program": "dft", "energy_above_hull_meV_per_atom": 67, "magnetic_order": "antiferromagnetic"}, "notes_on_the_results": {"notes": ["In the calculated order, spins are opposed in all of the Mn–Mn pairs at 4.35 Å and in all at 5.34 Å. The real crystal's pattern can be another.", "Spin–orbit coupling is added to the collinear state by second variation. In r²SCAN the spin moments within atomic spheres are Mn ±4.18 μB. Without spin–orbit coupling, and on a rough k-mesh, the gap is about 3.4 eV.", "The easiest direction comes out as [0.44 −0.18 1]. Spins along [0.94 1 −0.49] cost 0.0346 meV per magnetic atom more, and along [1 −0.99 −0.43], the hardest, 0.0504. The barrier between the first two is K = 0.0258 MJ/m³. K is less than semilocal functionals usually miss by in an insulator, so which direction is easier isn't settled.", "In meV per magnetic atom, the energy along [0.94 1 −0.49] less that along [0.44 −0.18 1] is made of +0.0290 from spin–orbit coupling in second variation and +0.0056 from the dipolar fields between the atoms (without a sample's shape). Half the change in each element's spin–orbit energy is Mn +0.0325, H +0.0000, C +0.0000, O −0.0031. That splits what two elements cause together equally between them, and would add up to the first part if second order were exact.", "Orbital moments projected on orthogonalised (Löwdin) atomic orbitals are all under 0.002 μB.", "The dipolar part is summed over the spin density of the run without spin–orbit coupling. It leaves out each atom's field on itself, taking an atom to be all the points that lie nearest to it. With touching spheres as the atoms, it would be +0.0011 meV per magnetic atom, in place of +0.0056.", "In its projected form, r²SCAN sees the spin density only along the direction that is being tested, so a tilt of the spins away from that direction has no exchange field.", "The finest k-mesh has 216 points, with a smearing of 0.05 eV. The directions are compared by their free energies at that smearing. The PAW data and the cutoff, of 594 eV, are the defaults of the DFT code.", "The remaining notes are on the crystal's structure and ground state.", "Its volume ends 5% smaller than in the measured structure from which it began. The calculation leaves out thermal and zero-point expansion."]}, "run_times": {"this_property": ["r²SCAN single point (50 atoms, 3×3×3 k-mesh, spin-polarised): 2.1 min on 4 vCPUs (Intel Xeon).", "NumPy and SciPy, dipolar sum over the spin density: 1.9 min on 4 vCPUs (Intel Xeon).", "r²SCAN single point with force-theorem magnetic anisotropy, continued from the converged state (50 atoms, 3×3×3 k-mesh, 6×6×6 k-mesh for the non-self-consistent bands, spin-polarised): 12 min on 4 vCPUs (Intel Xeon).", "Together these used 66 vCPU-minutes."]}}